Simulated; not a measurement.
{"formula": "KLiS", "space_group": "P6_3/mmc", "property": "band gap", "method": {"name": "HSE06, without phonons or spin–orbit coupling, but for the values that name the coupling", "program": "dft", "known_error": "In our tests on 150 semiconductors to which it gave 1 to 4 eV, HSE06 missed the measured gap by 0.3 eV on average, and was up to about 1 eV too narrow in ionic ones."}, "notes": ["The remaining notes are on the crystal's structure and ground state.", "A real form can lie above another if it is made at high pressure or temperature. DFT can also misrank two forms, as r²SCAN puts rutile above anatase, and hcp Co above bcc."], "caution": "The crystal's structure or ground state is in some doubt; see the notes after the results.", "structure": {"cell": {"a": 4.194, "c": 8.953}, "sites": [["K", "2a", 0, 0, 0], ["Li", "2c", "1/3", "2/3", 0.25], ["S", "2d", "1/3", "2/3", 0.75]], "relaxed_in": "r²SCAN", "starting_structure": "a calculated one from the Materials Project"}, "values": {"band_gap_eV": 3.83, "gap_type": "direct", "valence_top_at": "Γ", "conduction_bottom_at": "Γ", "least_direct_gap_eV": 3.83, "band_gap_with_spin_orbit_eV": 3.81}, "ground_state": {"method": "r²SCAN", "program": "dft", "energy_above_hull_meV_per_atom": 51, "band_gap_eV": 3.36, "magnetic_order": "none"}, "notes_on_the_results": {"notes": ["The gap with spin–orbit coupling is HSE06's, less the 0.02 eV that the coupling takes from the gap in r²SCAN on this structure.", "The remaining notes are on the crystal's structure and ground state.", "The crystal lies 51 meV per atom above another structure of this formula, one from the Materials Project in space group P4/nmm."]}, "run_times": {"this_property": ["HSE06 single point with band energies (6 atoms, 75 k-points, bands at 4 k-points): 12 s on 16 vCPUs (AMD EPYC).", "r²SCAN+SOC single point with band energies (6 atoms, 108 k-points, with a search for the band edges over many further k-points): 9 s on 16 vCPUs (AMD EPYC).", "Together these used 5.6 vCPU-minutes.", "Of these, the runs added for a study of the band edges with spin–orbit coupling (methods run: r²SCAN+SOC) used 2.4 vCPU-minutes.", "A calculation may also rest on runs that weren't added for it."]}}